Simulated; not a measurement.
{"formula": "W3Ni2Ir2", "space_group": "Cmmm", "property": "relaxed structure and formation energy", "method": {"name": "r²SCAN", "program": "dft", "known_error": "On alloys and other crystals with few anions or none in our tests, it missed measured formation enthalpies by 0.05 eV per atom and volumes by 1.5% on average. Its competing phases and elements may have used any of our builds. Put on one zero, their energies agreed within 0.13 meV per atom in nine of ten, but about one magnetic run in fifty ended in another state."}, "notes": ["A learned potential took the relaxation's first steps, and DFT finished it. No distortion of lower symmetry was looked for, except any that an order of spins or orbitals brings, so the crystal may be unstable against one.", "The values with spin–orbit coupling rest on a further run, with no atom moved. All the others leave it out.", "The hull is built from a list of measured and predicted phases of these elements, in the same method. Most of those were relaxed by a learned potential and then loosely by DFT, which in a few left the potential's cell as it was.", "In our tests the cohesive energies of 22 transition metals missed by 0.4 eV per atom on average, and a compound carries its elements' errors in proportion.", "The states at the Fermi level are averaged over about 0.1 eV.", "A label such as W1 counts that element's sites, in the structure's order.", "The formation energy is relative to bcc W, ferromagnetic fcc Ni and fcc Ir.", "Our list of phases has no other structure of this formula, so none was compared."], "structure": {"cell": {"a": 3.937, "b": 18.024, "c": 2.704}, "sites": [["W", "2a", 0, 0, 0], ["W", "4i", 0, 0.1558, 0], ["Ni", "4j", 0, 0.2839, 0.5], ["Ir", "4j", 0, 0.4238, 0.5]], "relaxed_in": "r²SCAN", "before_relaxation": {"source": "a calculated one from the Alexandria database", "space_group": "Cmmm", "cell": {"a": 3.97, "b": 18.162, "c": 2.732}, "sites": [["W", "2a", 0, 0, 0], ["W", "4i", 0, 0.1552, 0], ["Ni", "4j", 0, 0.284, 0.5], ["Ir", "4j", 0, 0.4239, 0.5]]}}, "values": {"formation_energy_eV_per_atom": -0.141, "energy_above_hull_meV_per_atom": 68, "cohesive_energy_eV_per_atom": 6.92, "band_gap_eV": 0.0, "states_at_fermi_level_per_eV_per_atom": 0.55, "unenhanced_sommerfeld_coefficient_mJ_per_K2_per_mol_of_atoms": 1.29, "density_g_per_cm3": 18.23, "volume_Å3_per_atom": 13.7, "magnetic_order": "none", "formation_energy_with_spin_orbit_eV_per_atom": -0.131, "band_gap_with_spin_orbit_eV": 0.0, "states_at_fermi_level_with_spin_orbit_per_eV_per_atom": 0.56, "dimensions_of_bonding": 3, "is_polar": false, "nearest_neighbours_Å": {"Ni–Ni": 2.32, "Ni–Ir": 2.52, "W–Ni": 2.62, "W–W": 2.7}, "neighbours": {"W1": "4 W (2 at 2.70 and 2 at 2.81 Å) and 8 Ir at 2.76 Å [cuboctahedron]", "W2": "6 Ni (4 at 2.62 and 2 at 2.68 Å), 3 W (2 at 2.70 and 1 at 2.81 Å) and 4 Ir at 2.79 Å", "Ni": "4 Ni (2 at 2.32 and 2 at 2.70 Å), 1 Ir at 2.52 Å and 6 W (4 at 2.62 and 2 at 2.68 Å)", "Ir": "1 Ni at 2.52 Å, 3 Ir (2 at 2.70 and 1 at 2.75 Å) and 8 W (4 at 2.76 and 4 at 2.79 Å) [cuboctahedron]"}, "lowest_mixture_of_other_formulas": [{"formula": "WNi2Ir", "space_group": "Pmn2_1", "share_of_atoms": 0.571, "formation_energy_eV_per_atom": -0.214, "structure_is_from": "our own calculations"}, {"formula": "WIr", "space_group": "Pmma", "share_of_atoms": 0.286, "formation_energy_eV_per_atom": -0.301, "structure_is_from": "the Materials Project"}, {"formula": "W", "share_of_atoms": 0.143}], "energy_above_that_mixture_meV_per_atom": 68}, "notes_on_the_results": {"notes": ["No lower state came from starting with parallel or opposed spins."]}, "run_times": {"relaxation_and_ground_state": ["The learned potential PET-OMat, first guess at the structure, which DFT may not use (7 atoms): 9 s on 4 vCPUs (AMD EPYC).", "r²SCAN single point, 10 runs: from 9 s (7 atoms, 320 k-points, light settings) to 32 s (14 atoms, 160 k-points, spin-polarised, light settings) on 4 vCPUs (AMD EPYC), summing to 3.0 min.", "r²SCAN single point (14 atoms, 160 k-points, spin-polarised, light settings): 9 s on 16 vCPUs (AMD EPYC).", "r²SCAN relaxation (7 atoms, 360 k-points, 5 steps): 23 s on 4 vCPUs (AMD EPYC).", "r²SCAN relaxation (7 atoms, 864 k-points, 3 steps): 11 s on 16 vCPUs (AMD EPYC).", "r²SCAN single point with band energies (7 atoms, 512 k-points, bands at 372 k-points): 13 s on 16 vCPUs (AMD EPYC).", "r²SCAN single point with density of states (7 atoms, 297 k-points, 2,376-point k-mesh for the density of states): 7 s on 16 vCPUs (AMD EPYC).", "r²SCAN+SOC single point with density of states (7 atoms, 297 k-points, 2,376-point k-mesh for the density of states): 30 s on 16 vCPUs (AMD EPYC).", "Together these used 33 vCPU-minutes."]}}